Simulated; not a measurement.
{"material": "Cd(0001) on SrHfO₃(001) (orthorhombic perovskite structure)", "family": "metal films on oxides and halides", "design": {"metal": "Cd(0001)", "substrate": "SrHfO3(001)"}, "interface": "Cd(0001) on SrHfO₃(001) (orthorhombic perovskite structure)", "metal_structure": "hcp", "model": "A clean film on a clean face, at 0 K. It is strained to a common cell with at least six of its atoms to a layer, and never to a smaller one or a multiple of that, even where the two lattices match, so it usually meets the face at many different sites. The work of adhesion is the work to part them, or twice the metal's surface energy if that is less. The contact angle follows from it by the Young–Dupré equation.", "method": "r²SCAN+rVV10 with PAW at 450 eV, in the DFT code. The learned potential PET-MAD searched for the face's reconstruction and the film's placing, and DFT relaxed the lowest that it found, with the ceramic's lower half held and the film's outer layers rigid. There is no dipole correction. Each material's crystal and surface energy, and an insulator's band edges, were calculated once beforehand, and aren't among this design's timed runs.", "check_against_measurements": {"summary": "The work of adhesion was compared with published wetting, mostly read at second hand (Harding 1970, Ogino 1973, Li 1992, Gladkikh 2015, and others). Nearly all is of liquid drops, whose works were divided by 0.78, the median ratio of the liquids' measured tensions to the calculated surface energies. On 46 pairs, changes were 0.73 J/m² off, against 0.84 for predicting none, but changes of substrate alone were no better than predicting none, and Fe, Co and Ni on silica came out about 1 J/m² too low. So the least change is supported only for a change of metal. A single contact angle, fitted to all pairs, does better, at 0.60. Pairs that reacted in the laboratory were left out, though some are allowed here, such as Ti on MgO. The angle was not scored, and the height and the barrier are unchecked. Three pairs that were found later, on Y₂O₃ and BaTiO₃, were missed by 0.4 to 0.6 J/m², and leave those figures nearly as they are. Only 16 of the listed crystals were compared, so the rest are unchecked, as are films of Sb, Bi and compounds.", "properties": {"work of adhesion": {"bar": "missed, with an error in a change of 0.73 J/m² where at most 0.45 was allowed, and 73% of signs right where 80% were needed", "least_change_taken_as_resolved": "0.8 J/m²"}}, "failed": {"a work of adhesion's change between two substrates": "an error in a change of 0.68 J/m², against a bar of 0.45 and 0.60 for predicting no change"}}, "work_of_adhesion_J_per_m2": 0.66, "work_to_part_J_per_m2": 0.66, "work_to_part_before_sides_relax_J_per_m2": 0.77, "work_to_part_by_PET_MAD_J_per_m2": 0.36, "given_back_as_sides_relax_J_per_m2": {"film": 0.06, "ceramic": 0.05}, "contact_angle_degrees": 64, "metal_surface_energy_J_per_m2": 0.46, "ceramic_surface_energy_mean_of_both_faces_J_per_m2": 1.63, "first_layer_above_highest_ceramic_atom_angstrom": 2.48, "first_layer_to_nearest_ceramic_atom": {"Cd–O": {"least_angstrom": 2.36, "mean_angstrom": 3.14, "film_atoms": 12, "film_atoms_near_the_least": 4, "near_means_within_angstrom": 0.35}, "Cd–Sr": {"least_angstrom": 3.48, "mean_angstrom": 3.83, "film_atoms": 12, "film_atoms_near_the_least": 7, "near_means_within_angstrom": 0.35}, "Cd–Hf": {"least_angstrom": 3.44, "mean_angstrom": 4.06, "film_atoms": 12, "film_atoms_near_the_least": 4, "near_means_within_angstrom": 0.35}}, "in_the_top_angstrom_of_a_cell_of_the_bare_face": "4 O, 2 Sr and 2 Hf", "area_angstrom2": 94.1, "film_principal_strains": [0.0552, -0.0264], "angle_as_laid_between_film_shortest_in_plane_bond_and_face_shortest_repeat_degrees": 0.0, "k_mesh": [5, 2, 1], "electron_barrier_with_HSE06_edges_eV": 2.03, "ceramic_HSE06_gap_on_its_mesh_eV": 5.88, "barrier_range_over_the_middle_atoms_eV": 0.28, "barrier_definition": "The bulk's HSE06 conduction edge, lined up on the electrostatic potential at the slab's middle atoms, less the slab's r²SCAN+rVV10 Fermi level. The range is the span of those atoms' line-ups. That span is between single sites of a thin, relaxed slab, and isn't the mean's error. In 173 test designs the innermost atoms alone moved the mean by at most about 0.25 eV.", "bulk_HSE06_and_r2SCAN_edges_seconds_on_16_CPUs": 79, "crystals": ["SrHfO₃ is indexed in Pnma, with a = 5.781 Å, b = 8.139 Å, c = 5.754 Å, as DFT relaxed it. It started from the Materials Project's entry mp-3378, which PET-MAD relaxed first."], "structure_relaxed_by_PET_MAD": {"cell_angstrom": [[5.781, 0.0, 0.0], [0.0, 16.279, 0.0], [0.0, 0.0, 32.615]], "elements": ["O", "O", "O", "O", "O", "O", "Sr", "Sr", "Hf", "Hf", "Hf", "Hf", "Sr", "Sr", "O", "O", "O", "O", "O", "O", "O", "O", "O", "O", "O", "O", "Sr", "Sr", "Hf", "Hf", "Hf", "Hf", "Sr", "Sr", "O", "O", "O", "O", "O", "O", "O", "O", "O", "O", "O", "O", "Sr", "Sr", "Hf", "Hf", "Hf", "Hf", "Sr", "Sr", "O", "O", "O", "O", "O", "O", "O", "O", "O", "O", "O", "O", "Sr", "Sr", "Hf", "Hf", "Hf", "Hf", "Sr", "Sr", "O", "O", "O", "O", "O", "O", "Cd", "Cd", "Cd", "Cd", "Cd", "Cd", "Cd", "Cd", "Cd", "Cd", "Cd", "Cd", "Cd", "Cd", "Cd", "Cd", "Cd", "Cd", "Cd", "Cd", "Cd", "Cd", "Cd", "Cd", "Cd", "Cd", "Cd", "Cd", "Cd", "Cd", "Cd", "Cd", "Cd", "Cd", "Cd", "Cd", "Cd", "Cd", "Cd", "Cd", "Cd", "Cd", "Cd", "Cd", "Cd", "Cd", "Cd", "Cd"], "positions_angstrom": [[3.882, 8.093, 5.5], [3.882, 16.233, 5.5], [3.882, 4.115, 5.5], [3.882, 12.255, 5.5], [0.201, 2.034, 6.038], [0.201, 10.174, 6.038], [2.731, 6.104, 6.349], [2.731, 14.244, 6.349], [5.54, 0.048, 6.476], [5.54, 8.187, 6.476], [5.539, 4.021, 6.476], [5.539, 12.161, 6.476], [2.749, 2.035, 6.189], [2.749, 10.174, 6.189], [0.145, 6.104, 6.472], [0.145, 14.243, 6.472], [1.655, 3.899, 7.608], [1.655, 12.039, 7.608], [1.655, 0.17, 7.608], [1.655, 8.309, 7.608], [4.643, 0.25, 8.194], [4.643, 8.389, 8.194], [4.643, 3.819, 8.194], [4.643, 11.958, 8.194], [3.046, 6.104, 8.876], [3.046, 14.244, 8.876], [0.161, 2.034, 9.342], [0.161, 10.174, 9.342], [2.835, 16.262, 9.261], [2.835, 8.123, 9.261], [2.835, 4.086, 9.261], [2.835, 12.225, 9.261], [5.63, 6.104, 9.324], [5.63, 14.243, 9.324], [2.79, 2.035, 9.632], [2.79, 10.174, 9.632], [1.257, 4.371, 10.546], [1.257, 12.51, 10.546], [1.257, 7.838, 10.546], [1.257, 15.977, 10.546], [4.138, 7.887, 10.992], [4.136, 16.019, 10.982], [4.136, 4.327, 10.983], [4.138, 12.46, 10.992], [5.72, 2.035, 11.857], [5.726, 10.175, 11.858], [2.724, 6.096, 12.114], [2.725, 14.253, 12.117], [5.739, 16.272, 12.228], [5.752, 8.133, 12.227], [5.738, 4.076, 12.228], [5.752, 12.217, 12.228], [3.032, 2.035, 12.096], [3.042, 10.176, 12.079], [0.142, 6.105, 12.594], [0.142, 14.244, 12.595], [1.794, 3.844, 13.278], [1.822, 11.992, 13.262], [1.792, 0.225, 13.283], [1.821, 8.356, 13.266], [4.633, 0.198, 13.948], [4.694, 8.33, 13.983], [4.635, 3.872, 13.95], [4.691, 12.017, 13.98], [3.083, 6.102, 14.849], [3.083, 14.25, 14.857], [5.675, 2.029, 15.429], [5.721, 10.173, 15.5], [2.736, 0.04, 14.97], [2.784, 8.178, 14.944], [2.734, 4.033, 14.966], [2.78, 12.173, 14.944], [5.647, 6.126, 15.13], [5.646, 14.23, 15.134], [3.051, 2.037, 15.389], [3.087, 10.176, 15.37], [1.081, 4.186, 16.04], [1.162, 12.322, 16.062], [1.173, 8.026, 16.074], [1.085, 16.165, 16.048], [5.073, 2.135, 19.079], [7.963, 2.085, 18.987], [6.556, 4.658, 18.296], [4.661, 7.624, 18.735], [9.439, 4.859, 18.803], [7.567, 7.544, 18.267], [6.244, 10.226, 19.131], [4.686, 12.99, 18.794], [9.121, 10.283, 18.662], [7.569, 12.854, 18.256], [6.56, 15.729, 18.306], [9.456, 15.751, 18.733], [6.461, 1.352, 21.692], [9.343, 1.345, 21.668], [7.827, 4.152, 21.473], [6.368, 6.808, 21.226], [4.958, 4.13, 21.62], [9.246, 6.809, 21.539], [7.803, 9.49, 21.61], [6.378, 12.296, 21.431], [4.884, 9.488, 21.69], [9.247, 12.222, 21.607], [7.847, 14.932, 21.298], [4.963, 14.937, 21.524], [4.946, 2.175, 24.33], [7.836, 2.175, 24.33], [6.391, 4.888, 24.33], [4.946, 7.601, 24.33], [9.282, 4.888, 24.33], [7.836, 7.601, 24.33], [6.391, 10.314, 24.33], [4.946, 13.027, 24.33], [9.282, 10.314, 24.33], [7.836, 13.027, 24.33], [6.391, 15.74, 24.33], [9.282, 15.74, 24.33], [6.391, 1.271, 27.115], [9.282, 1.271, 27.115], [7.836, 3.984, 27.115], [6.391, 6.697, 27.115], [4.946, 3.984, 27.115], [9.282, 6.697, 27.115], [7.836, 9.41, 27.115], [6.391, 12.123, 27.115], [4.946, 9.41, 27.115], [9.282, 12.123, 27.115], [7.836, 14.836, 27.115], [4.946, 14.836, 27.115]]}, "structure_relaxed_by_DFT": {"cell_angstrom": [[5.781, 0.0, 0.0], [0.0, 16.279, 0.0], [0.0, 0.0, 32.615]], "elements": ["O", "O", "O", "O", "O", "O", "Sr", "Sr", "Hf", "Hf", "Hf", "Hf", "Sr", "Sr", "O", "O", "O", "O", "O", "O", "O", "O", "O", "O", "O", "O", "Sr", "Sr", "Hf", "Hf", "Hf", "Hf", "Sr", "Sr", "O", "O", "O", "O", "O", "O", "O", "O", "O", "O", "O", "O", "Sr", "Sr", "Hf", "Hf", "Hf", "Hf", "Sr", "Sr", "O", "O", "O", "O", "O", "O", "O", "O", "O", "O", "O", "O", "Sr", "Sr", "Hf", "Hf", "Hf", "Hf", "Sr", "Sr", "O", "O", "O", "O", "O", "O", "Cd", "Cd", "Cd", "Cd", "Cd", "Cd", "Cd", "Cd", "Cd", "Cd", "Cd", "Cd", "Cd", "Cd", "Cd", "Cd", "Cd", "Cd", "Cd", "Cd", "Cd", "Cd", "Cd", "Cd", "Cd", "Cd", "Cd", "Cd", "Cd", "Cd", "Cd", "Cd", "Cd", "Cd", "Cd", "Cd", "Cd", "Cd", "Cd", "Cd", "Cd", "Cd", "Cd", "Cd", "Cd", "Cd", "Cd", "Cd"], "positions_angstrom": [[3.882, 8.093, 5.5], [3.882, 16.233, 5.5], [3.882, 4.115, 5.5], [3.882, 12.255, 5.5], [0.201, 2.034, 6.038], [0.201, 10.174, 6.038], [2.731, 6.104, 6.349], [2.731, 14.244, 6.349], [5.54, 0.048, 6.476], [5.54, 8.187, 6.476], [5.539, 4.021, 6.476], [5.539, 12.161, 6.476], [2.749, 2.035, 6.189], [2.749, 10.174, 6.189], [0.145, 6.104, 6.472], [0.145, 14.243, 6.472], [1.655, 3.899, 7.608], [1.655, 12.039, 7.608], [1.655, 0.17, 7.608], [1.655, 8.309, 7.608], [4.643, 0.25, 8.194], [4.643, 8.389, 8.194], [4.643, 3.819, 8.194], [4.643, 11.958, 8.194], [3.046, 6.104, 8.876], [3.046, 14.244, 8.876], [0.161, 2.034, 9.342], [0.161, 10.174, 9.342], [2.835, 16.262, 9.261], [2.835, 8.123, 9.261], [2.835, 4.086, 9.261], [2.835, 12.225, 9.261], [5.63, 6.104, 9.324], [5.63, 14.243, 9.324], [2.79, 2.035, 9.632], [2.79, 10.174, 9.632], [1.257, 4.371, 10.546], [1.257, 12.51, 10.546], [1.257, 7.838, 10.546], [1.257, 15.977, 10.546], [4.136, 7.877, 10.958], [4.137, 16.008, 10.947], [4.138, 4.338, 10.946], [4.136, 12.468, 10.957], [5.706, 2.032, 11.826], [5.712, 10.172, 11.828], [2.73, 6.091, 12.129], [2.73, 14.253, 12.13], [5.734, 16.27, 12.216], [5.749, 8.129, 12.214], [5.734, 4.073, 12.216], [5.749, 12.214, 12.213], [3.054, 2.03, 12.132], [3.065, 10.172, 12.112], [0.122, 6.103, 12.567], [0.121, 14.241, 12.566], [1.777, 3.848, 13.258], [1.8, 11.988, 13.254], [1.773, 0.216, 13.265], [1.798, 8.357, 13.258], [4.588, 0.199, 13.897], [4.649, 8.33, 13.93], [4.59, 3.862, 13.896], [4.648, 12.009, 13.927], [3.052, 6.095, 14.828], [3.051, 14.244, 14.83], [5.624, 2.027, 15.396], [5.689, 10.167, 15.427], [2.692, 0.028, 14.972], [2.744, 8.168, 14.948], [2.694, 4.033, 14.965], [2.743, 12.172, 14.947], [5.602, 6.117, 15.094], [5.602, 14.221, 15.092], [3.006, 2.031, 15.344], [3.057, 10.17, 15.336], [1.016, 4.171, 15.966], [1.105, 12.316, 16.006], [1.113, 8.012, 16.017], [1.018, 16.161, 15.977], [4.955, 2.027, 18.818], [7.855, 1.989, 18.64], [6.417, 4.629, 18.247], [4.776, 7.471, 18.569], [9.302, 4.753, 18.569], [7.652, 7.423, 18.205], [6.291, 10.164, 18.853], [4.776, 12.866, 18.561], [9.158, 10.131, 18.427], [7.662, 12.816, 18.209], [6.443, 15.616, 18.258], [9.322, 15.583, 18.565], [6.382, 1.371, 21.383], [9.26, 1.403, 21.353], [7.786, 4.143, 21.203], [6.351, 6.851, 21.163], [4.919, 4.143, 21.3], [9.23, 6.819, 21.273], [7.816, 9.522, 21.32], [6.351, 12.296, 21.168], [4.886, 9.534, 21.375], [9.225, 12.251, 21.313], [7.799, 14.967, 21.203], [4.914, 14.964, 21.261], [4.912, 2.209, 23.935], [7.802, 2.209, 23.935], [6.357, 4.922, 23.935], [4.912, 7.635, 23.935], [9.248, 4.922, 23.935], [7.802, 7.635, 23.935], [6.357, 10.348, 23.935], [4.912, 13.061, 23.935], [9.248, 10.348, 23.935], [7.802, 13.061, 23.935], [6.357, 15.774, 23.935], [9.248, 15.774, 23.935], [6.357, 1.305, 26.72], [9.248, 1.305, 26.72], [7.802, 4.018, 26.72], [6.357, 6.731, 26.72], [4.912, 4.018, 26.72], [9.248, 6.731, 26.72], [7.802, 9.444, 26.72], [6.357, 12.157, 26.72], [4.912, 9.444, 26.72], [9.248, 12.157, 26.72], [7.802, 14.87, 26.72], [4.912, 14.87, 26.72]]}, "run_times": ["search of a film's placings with PET-MAD (128 atoms): 120 s on 16 vCPUs (AMD EPYC).", "r²SCAN+rVV10 relaxation of a slab, 5 runs (48 to 128 atoms): 99 to 2,272 s each on 16 vCPUs (AMD EPYC, Intel Xeon).", "r²SCAN+rVV10 levels of a slab (128 atoms): 183 s on 16 vCPUs (AMD EPYC)."]}